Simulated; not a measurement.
{"formula": "Ir3Si5", "space_group": "P2_1/c", "property": "Mössbauer parameters", "of": {"nucleus": "193Ir"}, "method": {"name": "r²SCAN", "program": "dft", "known_error": "These runs use's own PAW data, which differ from the ground state's."}, "notes": ["Spin–orbit coupling is left out, which can move the gradients at and beside Ir. In our tests it moved some heavy elements' by next to nothing, and Bi's in Bi₂Se₃ by over half.", "Where the asymmetry is near 1, the signs and Vzz's axis say little.", "The remaining notes are on the crystal's structure and ground state.", "In an intermetallic compound, boride, carbide or silicide of a transition metal, the gap in r²SCAN can be too wide as well as too narrow."], "structure": {"cell": {"a": 6.427, "b": 14.223, "c": 11.563, "beta": 116.51}, "sites": [["Ir", "4e", 0.0491, 0.2475, 0.2557], ["Ir", "4e", 0.0801, 0.5432, 0.2725], ["Ir", "4e", 0.2332, 0.6642, 0.9941], ["Ir", "4e", 0.236, 0.6662, 0.6329], ["Ir", "4e", 0.4283, 0.0983, 0.1111], ["Ir", "4e", 0.4324, 0.0933, 0.6033], ["Si", "4e", 0.0482, 0.1495, 0.0912], ["Si", "4e", 0.0732, 0.1573, 0.4316], ["Si", "4e", 0.1339, 0.1094, 0.6716], ["Si", "4e", 0.1387, 0.1133, 0.8912], ["Si", "4e", 0.2569, 0.5105, 0.924], ["Si", "4e", 0.2587, 0.5123, 0.7052], ["Si", "4e", 0.328, 0.5566, 0.165], ["Si", "4e", 0.3507, 0.5627, 0.5086], ["Si", "4e", 0.3827, 0.7482, 0.8562], ["Si", "4e", 0.4473, 0.2197, 0.3066]], "relaxed_in": "r²SCAN", "starting_structure": "a calculated one from the Materials Project"}, "values": {"sites": {"Ir1": {"isomer_shift_mm_per_s": 0.46, "quadrupole_splitting_mm_per_s": 2.8, "Vzz_1e21_V_per_m2": 16.7, "asymmetry": 0.74, "Vzz_axis": "at 58° to its shortest bond (to Si)"}, "Ir2": {"isomer_shift_mm_per_s": 0.23, "quadrupole_splitting_mm_per_s": -2.16, "Vzz_1e21_V_per_m2": -12.4, "asymmetry": 0.89, "Vzz_axis": "at 30° to its shortest bond (to Si)"}, "Ir3": {"isomer_shift_mm_per_s": 0.27, "quadrupole_splitting_mm_per_s": 2.72, "Vzz_1e21_V_per_m2": 15.9, "asymmetry": 0.82, "Vzz_axis": "at 64° to its shortest bond (to Si)"}, "Ir4": {"isomer_shift_mm_per_s": 0.28, "quadrupole_splitting_mm_per_s": -3.0, "Vzz_1e21_V_per_m2": -17.4, "asymmetry": 0.86, "Vzz_axis": "at 56° to its shortest bond (to Si)"}, "Ir5": {"isomer_shift_mm_per_s": 0.74, "quadrupole_splitting_mm_per_s": -2.58, "Vzz_1e21_V_per_m2": -15.3, "asymmetry": 0.78, "Vzz_axis": "at 76° to its shortest bond (to Si)"}, "Ir6": {"isomer_shift_mm_per_s": 0.67, "quadrupole_splitting_mm_per_s": -3.46, "Vzz_1e21_V_per_m2": -20.9, "asymmetry": 0.68, "Vzz_axis": "at 71° to its shortest bond (to Si)"}}, "mean_isomer_shift_mm_per_s": 0.44}, "ground_state": {"method": "r²SCAN", "program": "dft", "energy_above_hull_meV_per_atom": 0, "magnetic_order": "none"}, "notes_on_the_results": {"notes": ["The parameters are for atoms at rest. Velocities are for the γ ray of 73 keV. The splitting has the sign of eQVzz, for the ground level's tabulated quadrupole moment Q of +751 mb (Stone, IAEA, INDC(NDS)-0833, 2021). A site's number counts its element's sites in the structure's order.", "By Löwdin's projections in the DFT code, Ir1's d orbitals hold 8.09 electrons, and dxy + dx²−y² − (dxz + dyz)/2 − dz² is +0.08, with z along the axis of Vzz; Ir4's d orbitals hold 8.09 electrons, and dxy + dx²−y² − (dxz + dyz)/2 − dz² is −0.04, with z along the axis of Vzz; Ir6's d orbitals hold 8.07 electrons, and dxy + dx²−y² − (dxz + dyz)/2 − dz² is −0.02, with z along the axis of Vzz. These counts move charge from anions to cations, so they compare only between sites with like neighbours, and to about 0.03 electron. A positive imbalance makes Vzz more positive, but uneven p orbitals, which aren't counted, often outweigh it.", "The isomer shift is against Ir metal, from the density at the nucleus by a straight line that is fitted to the measured shifts of 7 sites. So few sites make the known error itself unsure, and five of them are complex ions, which we calculated in salts of our own choice."]}, "run_times": {"this_property": ["r²SCAN single point with electric field gradients (64 atoms, 48 k-points): 31 s on 16 vCPUs (Intel Xeon).", "r²SCAN single point (64 atoms, 48 k-points): 56 s on 16 vCPUs (AMD EPYC).", "Together these used 23 vCPU-minutes."]}}